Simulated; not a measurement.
{"fragment": "HCOOH", "formula": "CH2O2", "covered_by": "cymene*, 1 in the cell, or 0.6 a nm²", "abbreviations": {"cymene": "p-cymene, C10H14"}, "face": "Ru(10-15)", "about": "Part of a network of reactions for the thermal atomic layer deposition of Ru on itself. The slab was cut from the crystal at rev-vdW-DF2's lattice (a = 2.711, c = 4.276 Å), and is 7.2 Å thick, with its lowest 50% of atoms held. It has narrow (0001) terraces, between steps of both close-packed sorts. In rev-vdW-DF2's tests of this slab with Cl, CO and an adatom, a finer k-mesh than the energies' moved an energy of adsorption by up to 0.01 eV (0.6%), a wider cell (where the site was the same) by 0.01 eV (0.6%), and more held layers by 0.13 eV (7.0%), where the percentages are of those energies' mean size.", "method": "Plane-wave PAW DFT in our DFT code. rev-vdW-DF2 made the structures and vibrations, from starts that learned potentials proposed, and r²SCAN+rVV10, optB88-vdW and RPBE are single points on those structures. optB88-vdW is close kin to rev-vdW-DF2, so their agreement shows little. RPBE has no dispersion, so it binds large fragments too weakly, to the slab and to each other. A star marks what is adsorbed. Energies are electronic, with no zero-point energy unless they say so. PET-MAD ran with D3 dispersion. The slab is Ru100, with its lowest 50 atoms held, in a cell of 1.69 nm² by 25 Å, with a dipole correction. Its k-mesh is 2×2 shifted for structures and 2×2 shifted for energies, which are extrapolated from a Gaussian smearing of 0.2 eV. Each energy had a search for lower electronic states. rev-vdW-DF2's also tested for a magnet, and the other methods have spin only where it found one. In a bond or a structure the slab's atoms are marked (s) and the layer's (l), and z is from the slab's highest atom under the layer alone. Atoms count as bonded within 1.22 times the sum of their covalent radii plus 0.1 Å, and hollows of different stacking aren't told apart. Wavenumbers are with the slab held still, so by the reduced mass the stretch of a bond to one of its atoms is too low, by up to about half where that atom is much the lighter. The layer is held still too, so the stretch of a heavy atom's bond to one of its light atoms can be several times too low. The layer's copies are spectators, and whatever the equation names is added to them. Every structure has that same count, which stay whole on the slab but are arranged anew, and its energy is taken against the layer alone, as its own search arranged it, which needn't be the lowest way. What is added can squeeze the spectators into the rest of a small cell, which can cost more than on a wide face at this coverage. Only a metal atom that is added, bare or in a complex, may bond to spectators, and not if one of its ligands is their like. Any other bond to one counts as another species, and so as another step. Whether such a layer would form, or last at a process's temperature, isn't tested here.", "the_layer_alone_in_rev-vdW-DF2": {"copies_by_their_bonds": {"C to 1 Ru (×5); H to 1 Ru": 1}}, "known_errors": ["Against 9 binding energies of H, O and small molecules on Ru, Rh and Ir, derived from measurements, the mean absolute error was 0.33 eV (29% of the mean size) in rev-vdW-DF2, 0.49 (43%) in r²SCAN+rVV10, 0.33 (29%) in optB88-vdW and 0.29 (25%) in RPBE. In rev-vdW-DF2, all of them were too strong. RPBE's error is mostly that of NH₃ and two alkanes, which it binds too weakly or not at all. In rev-vdW-DF2, 7 differences between them of over 0.2 eV (0.61 on average) were 25% off, and 100% had the right sign. So rev-vdW-DF2 missed our pass mark (0.2 eV and 25%, with differences under 50% off and 85% right in sign). Trends between faces are barely tested. No measured case had a halogen, a precursor or a large ligand, or was on Mo or a compound.", "That check is of clean faces. Among spectators only two values were checked, water's binding among O on Ru and CO's barrier to burning among O on Rh (with 0.44 of a layer, against the measured 0.5), and the mean absolute error was 0.18 eV (20% of the mean size) in rev-vdW-DF2, 0.33 (37%) in r²SCAN+rVV10, 0.18 (21%) in optB88-vdW and 0.27 (30%) in RPBE. These are too few for a pass.", "A lower arrangement may exist. A fragment that is no step's reactant has seldom had such a start.", "Of 161 random states and tops on covered faces, a search twice as long from another seed found one lower by over 0.1 eV for 29 (18%), by 1.12 eV at most, and only a higher one for 25. It found one for 1 of the 2 that had none.", "In 14 random cases with no spin in the narrower cells, VASP's r²SCAN+rVV10 gave the saddles' heights over their two ends within 0.008 eV of this program's on average (1.0% of their mean size), and 0.04 eV at worst."], "search": "The learned potential PET-MAD relaxed 56 starts, and then 32 changes to the lowest. Some were set aside, as it broke up (5 starts). Another learned potential relaxed the lowest again. DFT relaxed 4 of the proposed structures.", "reaction": "HCOOH(g) → HCOOH*", "its_energy_eV": {"covered": {"rev-vdW-DF2": -1.37, "r²SCAN+rVV10": -1.66, "optB88-vdW": -1.36, "RPBE": -0.42, "range": "1.24 eV, 103% of their mean size (0.30 eV without RPBE)", "signs": "agree"}}, "in_rev-vdW-DF2": {"bonded": "O to 1 Ru (×2); C to 1 Ru", "bonds_to_the_slab_Å": {"O1–Ru(s)": [2.03], "C2–Ru(s)": [2.14], "O4–Ru(s)": [2.26]}, "own_bonds_Å": {"O1–C2": 1.32, "C2–H3": 1.1, "C2–O4": 1.45, "O4–H5": 0.98}, "bader_charge_e": -0.51, "bader_charges_e": {"O1": -1.07, "C2": 0.92, "H3": 0.08, "O4": -1.01, "H5": 0.57}, "work_function_eV": {"the_layer_alone": 4.07, "with_it": 4.08}, "wavenumbers_cm-1": "84 119 138 240 374 465 501 577 774 961 1087 1210 1293 2968 3545", "to_the_nearest_spectators_Å": ["O1–H(l) 2.41"], "structure_Å": "O1 0.00 0.00 1.76; C2 -0.83 1.02 1.59; H3 -1.89 0.86 1.83; O4 -0.40 2.27 2.16; H5 0.57 2.20 2.31; Ru(s) 0.77 -0.03 -0.12; Ru(s) -0.55 2.30 -0.09; H(l) 2.27 -0.19 2.54"}, "notes": ["So that value says nothing of the layer's effect, and isn't given."], "doubts": ["Some of these results are doubtful; see the notes after them."], "notes_on_the_results": {"doubts": ["In rev-vdW-DF2 1 of 4 starts of HCOOH* didn't stay as they were. The lowest of those became COOH* + H*, 0.23 eV below the given state, which may be short-lived."]}, "run_times": ["a search for a fragment's layers with the learned potential PET-MAD (220 atoms): 4,286 s on 16 vCPUs (AMD EPYC).", "anneals by molecular dynamics, and relaxations with a learned potential, and not DFT (124 atoms): 98 s on one shared H100.", "relaxations with a learned potential, and not DFT, 2 runs (124 to 129 atoms): 2 to 4 s each on one shared H100.", "rev-vdW-DF2 relaxation of a slab in our DFT code, 10 runs (124 to 129 atoms): 352 to 1,589 s each on 16 vCPUs (AMD EPYC, Intel Xeon).", "rev-vdW-DF2 single point on a slab in our DFT code, with a search for lower electronic states, 3 runs (124 to 129 atoms): 75 to 1,983 s each on 16 vCPUs (AMD EPYC, Intel Xeon).", "a search for a fragment's poses with the learned potential PET-MAD (105 atoms): 786 s on 16 vCPUs (AMD EPYC).", "a search for a fragment's poses among spectators with the learned potential PET-MAD (129 atoms): 553 s on 16 vCPUs (AMD EPYC).", "r²SCAN+rVV10 single point on a slab in our DFT code, with a search for lower electronic states, 2 runs (124 to 129 atoms): 368 to 623 s each on 16 vCPUs (AMD EPYC, Intel Xeon).", "optB88-vdW single point on a slab in our DFT code, with a search for lower electronic states, 2 runs (124 to 129 atoms): 65 to 72 s each on 16 vCPUs (AMD EPYC).", "RPBE single point on a slab in our DFT code, with a search for lower electronic states, 2 runs (124 to 129 atoms): 129 to 174 s each on 16 vCPUs (Intel Xeon).", "rev-vdW-DF2 force constants of an adsorbate by finite differences in our DFT code (129 atoms): 4,181 s on 16 vCPUs (Intel Xeon)."]}